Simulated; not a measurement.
{"formula": "K2Cd3SnP4", "space_group": "Cm", "property": "Bader charges", "method": {"name": "r²SCAN+rVV10, with Bader's analysis of the density", "program": "our DFT code", "known_error": "In our tests on over 100 crystals, our DFT code's and VASP's mean charges of an element differed by 0.01 e in the median, and by about 0.3 e at most, in perchlorates, where our DFT code's match a calculation with all the electrons."}, "notes": ["A Bader charge is not an oxidation state: in a salt it's usually smaller, and in an alloy it also counts how the atoms share the space.", "Our own script averages the atoms' charges, and gives any maximum of the density on a bond between two like atoms of a non-metal or metalloid to those atoms.", "Electrons between the atoms, as in an electride, count as an atom's unless the density has a maximum there.", "The values leave out spin–orbit coupling."], "caution": "The crystal's structure or ground state is in some doubt; see the notes after the results.", "structure": {"cell": {"a": 17.584, "b": 4.295, "c": 7.464, "beta": 115.13}, "sites": [["K", "2a", 0, 0, 0], ["K", "2a", 0.4972, 0, 0.5094], ["Cd", "2a", 0.1683, 0, 0.8271], ["Cd", "2a", 0.2992, 0, 0.6264], ["Cd", "2a", 0.6688, 0, 0.3557], ["Sn", "2a", 0.8097, 0, 0.1613], ["P", "2a", 0.1265, 0, 0.4632], ["P", "2a", 0.3589, 0, 0.0328], ["P", "2a", 0.6495, 0, 0.9918], ["P", "2a", 0.861, 0, 0.5338]], "relaxed_in": "r²SCAN+rVV10", "starting_structure": "a calculated one, made by putting other elements into a structure from the Materials Project or the Crystallography Open Database and relaxing it with the learned potential PET-OMat"}, "values": {"mean_charges_e": {"K": 0.78, "Cd": 0.56, "Sn": 0.96, "P": -1.05}, "mean_basin_volumes_Å3": {"K": 21.2, "Cd": 21.6, "Sn": 22.9, "P": 31.2}}, "ground_state": {"method": "r²SCAN+rVV10", "program": "our DFT code", "energy_above_hull_meV_per_atom": 0, "magnetic_order": "none"}, "notes_on_the_results": {"notes": ["The remaining notes are on the crystal's structure and ground state.", "The ground state's bands, in r²SCAN+rVV10, touch or overlap only slightly, and that functional can close a real gap."]}, "run_times": {"this_property": ["Our DFT code, r²SCAN+rVV10 single point with Bader charges (10 atoms, 384 k-points): 30 s on 16 vCPUs (Intel Xeon)."]}}